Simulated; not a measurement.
{"series": "AlN with 8 In on cation sites and 8 X on cation sites, in a cell of 48 formula units, stress-free", "what_changes": "the element X", "about": "These values are gathered from the members' own records, and the series may have further members that aren't given here. A pair of members is compared in the methods that have both. The methods disagree on it if two put it in opposite orders, each by more than any stated margin, and it's otherwise too close to tell if one is within that margin. Signs are counted likewise. A percentage is null where the mean size is within the margin. Agreement between methods doesn't show that they're right.", "quantities": [{"quantity": "the rock salt phase's energy over the wurtzite phase's, in meV per formula unit", "methods_and_checks": ["DFT, from structures that the learned potential PET-MAD proposed. Each semilocal functional has its own relaxations, and any other method is a single point on those of r²SCAN+rVV10. Rock salt's cations are always quasi-random. The nearest checks against measurements follow, for r²SCAN+rVV10. The dopant's share past which rock salt is lower than wurtzite, against where it first appears in films: 33% off on 4 values (mark 25%). This missed our marks. It's 49% against 35 to 40% in AlScN, 37% against 58% in ZnMgO, and 19% against 30% in AlCrN."], "members": [{"member": "Y", "r²SCAN+rVV10": 377.4, "r²SCAN": 418.6, "PBEsol": 303.3, "LDA": 299.0, "HSE06": 394.9}, {"member": "La", "note": "No value, as the rock salt phase distorted past our own limit of 0.40 Å rms."}, {"member": "Gd", "r²SCAN+rVV10": 412.9, "r²SCAN": 451.1, "PBEsol": 340.4, "LDA": 338.1, "HSE06": 432.3}], "agreement": {"margin": 2.0, "all methods": {"on_each_member's_sign": {"agree": 2, "disagree": 0}, "on_each_pair's_order": {"agree": 1, "disagree": 0}}, "r²SCAN against r²SCAN+rVV10": {"on_each_member's_sign": {"agree": 2, "disagree": 0}, "on_each_pair's_order": {"agree": 1, "disagree": 0}, "mean_difference": 39.7, "mean_absolute_difference_as_percent_of_the_mean_size": 10.0, "mean_absolute_difference_in_changes_between_members_as_percent_of_their_mean_size": 8.5}, "PBEsol against r²SCAN+rVV10": {"on_each_member's_sign": {"agree": 2, "disagree": 0}, "on_each_pair's_order": {"agree": 1, "disagree": 0}, "mean_difference": -73.3, "mean_absolute_difference_as_percent_of_the_mean_size": 18.5, "mean_absolute_difference_in_changes_between_members_as_percent_of_their_mean_size": 4.5}, "LDA against r²SCAN+rVV10": {"on_each_member's_sign": {"agree": 2, "disagree": 0}, "on_each_pair's_order": {"agree": 1, "disagree": 0}, "mean_difference": -76.6, "mean_absolute_difference_as_percent_of_the_mean_size": 19.4, "mean_absolute_difference_in_changes_between_members_as_percent_of_their_mean_size": 10.1}, "HSE06 against r²SCAN+rVV10": {"on_each_member's_sign": {"agree": 2, "disagree": 0}, "on_each_pair's_order": {"agree": 1, "disagree": 0}, "mean_difference": 18.5, "mean_absolute_difference_as_percent_of_the_mean_size": 4.7, "mean_absolute_difference_in_changes_between_members_as_percent_of_their_mean_size": 5.4}}}, {"quantity": "the wurtzite phase's gap, in eV", "methods_and_checks": ["DFT, from structures that the learned potential PET-MAD proposed. Each semilocal functional has its own relaxations, and any other method is a single point on those of r²SCAN+rVV10. The gap counts a defect's level. The nearest checks against measurements follow. The HSE06 gap, against AlScN, AlBN, AlYN and ZnMgO films: 12% off on 13 values (mark 10%); the changes are 39% off; 7 of 8 go the right way. This missed our marks."], "members": [{"member": "Y", "r²SCAN+rVV10": 2.66, "r²SCAN": 2.68, "PBEsol": 2.18, "LDA": 2.33, "HSE06": 3.44}, {"member": "La", "r²SCAN+rVV10": 2.03, "r²SCAN": 2.05, "PBEsol": 1.59, "LDA": 1.7, "HSE06": 2.81}, {"member": "Gd", "r²SCAN+rVV10": 2.55, "r²SCAN": 2.56, "PBEsol": 2.07, "LDA": 2.22, "HSE06": 3.31}], "agreement": {"margin": 0.03, "all methods": {"on_each_member's_sign": {"agree": 3, "disagree": 0}, "on_each_pair's_order": {"agree": 3, "disagree": 0}}, "r²SCAN against r²SCAN+rVV10": {"on_each_member's_sign": {"agree": 3, "disagree": 0}, "on_each_pair's_order": {"agree": 3, "disagree": 0}, "mean_difference": 0.0167, "mean_absolute_difference_as_percent_of_the_mean_size": 0.7, "mean_absolute_difference_in_changes_between_members_as_percent_of_their_mean_size": 1.6}, "PBEsol against r²SCAN+rVV10": {"on_each_member's_sign": {"agree": 3, "disagree": 0}, "on_each_pair's_order": {"agree": 3, "disagree": 0}, "mean_difference": -0.467, "mean_absolute_difference_as_percent_of_the_mean_size": 19.3, "mean_absolute_difference_in_changes_between_members_as_percent_of_their_mean_size": 6.3}, "LDA against r²SCAN+rVV10": {"on_each_member's_sign": {"agree": 3, "disagree": 0}, "on_each_pair's_order": {"agree": 3, "disagree": 0}, "mean_difference": -0.33, "mean_absolute_difference_as_percent_of_the_mean_size": 13.7, "mean_absolute_difference_in_changes_between_members_as_percent_of_their_mean_size": 0.0}, "HSE06 against r²SCAN+rVV10": {"on_each_member's_sign": {"agree": 3, "disagree": 0}, "on_each_pair's_order": {"agree": 3, "disagree": 0}, "mean_difference": 0.773, "mean_absolute_difference_as_percent_of_the_mean_size": 32.0, "mean_absolute_difference_in_changes_between_members_as_percent_of_their_mean_size": 3.2}}}, {"quantity": "the barrier to uniform reversal by the layered hexagonal structure, in meV per formula unit", "methods_and_checks": ["DFT, from structures that the learned potential PET-MAD proposed. Each semilocal functional has its own relaxations, and any other method is a single point on those of r²SCAN+rVV10. A barrier is its top over the starting state, so it leaves out the larger climb from any lower structure on the way. Barriers have no measured values. The nearest checks against measurements follow, for r²SCAN+rVV10. The steepest slope of a uniform reversal's energy against its polarisation, in stress-free cells, against alloy films' coercive fields: 4.0 times as large on 9 values (mark 50%). This missed our marks. In clamped AlScN it's 6 times. Films switch by nuclei and moving walls. That slope's relative changes, against those of coercive fields: the changes are 39% off; 12 of 14 go the right way. This met our marks."], "members": [{"member": "Y", "r²SCAN+rVV10": 259.3, "r²SCAN": 267.7, "PBEsol": 221.0, "LDA": 223.9, "HSE06": 257.6}, {"member": "La", "r²SCAN+rVV10": 327.8, "r²SCAN": 329.2, "PBEsol": 286.8, "LDA": 294.9, "HSE06": 324.1}, {"member": "Gd", "r²SCAN+rVV10": 283.3, "r²SCAN": 291.1, "PBEsol": 243.5, "LDA": 247.4, "HSE06": 282.9}], "agreement": {"margin": 2.0, "all methods": {"on_each_member's_sign": {"agree": 3, "disagree": 0}, "on_each_pair's_order": {"agree": 3, "disagree": 0}}, "r²SCAN against r²SCAN+rVV10": {"on_each_member's_sign": {"agree": 3, "disagree": 0}, "on_each_pair's_order": {"agree": 3, "disagree": 0}, "mean_difference": 5.87, "mean_absolute_difference_as_percent_of_the_mean_size": 2.0, "mean_absolute_difference_in_changes_between_members_as_percent_of_their_mean_size": 10.2}, "PBEsol against r²SCAN+rVV10": {"on_each_member's_sign": {"agree": 3, "disagree": 0}, "on_each_pair's_order": {"agree": 3, "disagree": 0}, "mean_difference": -39.7, "mean_absolute_difference_as_percent_of_the_mean_size": 13.7, "mean_absolute_difference_in_changes_between_members_as_percent_of_their_mean_size": 3.9}, "LDA against r²SCAN+rVV10": {"on_each_member's_sign": {"agree": 3, "disagree": 0}, "on_each_pair's_order": {"agree": 3, "disagree": 0}, "mean_difference": -34.7, "mean_absolute_difference_as_percent_of_the_mean_size": 12.0, "mean_absolute_difference_in_changes_between_members_as_percent_of_their_mean_size": 4.4}, "HSE06 against r²SCAN+rVV10": {"on_each_member's_sign": {"agree": 3, "disagree": 0}, "on_each_pair's_order": {"agree": 3, "disagree": 0}, "mean_difference": -1.93, "mean_absolute_difference_as_percent_of_the_mean_size": 0.7, "mean_absolute_difference_in_changes_between_members_as_percent_of_their_mean_size": 4.8}}}, {"quantity": "the barrier on the lowest free path found, in meV per formula unit", "methods_and_checks": ["DFT, from structures that the learned potential PET-MAD proposed. Each semilocal functional has its own relaxations, and any other method is a single point on those of r²SCAN+rVV10. A barrier is its top over the starting state, so it leaves out the larger climb from any lower structure on the way. On a free path the rows of atoms needn't reverse in step, so its barrier depends on the cell's size. The main method is r²SCAN+rVV10. The other methods have only the saddle that is highest in the main one. Barriers have no measured values. The nearest checks against measurements follow, for r²SCAN+rVV10. The steepest slope of a uniform reversal's energy against its polarisation, in stress-free cells, against alloy films' coercive fields: 4.0 times as large on 9 values (mark 50%). This missed our marks. In clamped AlScN it's 6 times. Films switch by nuclei and moving walls. That slope's relative changes, against those of coercive fields: the changes are 39% off; 12 of 14 go the right way. This met our marks."], "members": [{"member": "Y", "r²SCAN+rVV10": 67.1, "r²SCAN": 60.7, "PBEsol": 66.3, "LDA": 71.3, "HSE06": 59.2}, {"member": "La", "r²SCAN+rVV10": 46.4, "r²SCAN": 39.1, "PBEsol": 46.4, "LDA": 51.3, "HSE06": 37.0}, {"member": "Gd", "r²SCAN+rVV10": 64.9, "r²SCAN": 58.1, "PBEsol": 64.1, "LDA": 69.3, "HSE06": 55.4}], "agreement": {"margin": 2.0, "all methods": {"on_each_member's_sign": {"agree": 3, "disagree": 0}, "on_each_pair's_order": {"agree": 2, "disagree": 0, "too_close_to_tell": 1}}, "r²SCAN against r²SCAN+rVV10": {"on_each_member's_sign": {"agree": 3, "disagree": 0}, "on_each_pair's_order": {"agree": 3, "disagree": 0}, "mean_difference": -6.83, "mean_absolute_difference_as_percent_of_the_mean_size": 11.5, "mean_absolute_difference_in_changes_between_members_as_percent_of_their_mean_size": 4.3}, "PBEsol against r²SCAN+rVV10": {"on_each_member's_sign": {"agree": 3, "disagree": 0}, "on_each_pair's_order": {"agree": 3, "disagree": 0}, "mean_difference": -0.533, "mean_absolute_difference_as_percent_of_the_mean_size": 0.9, "mean_absolute_difference_in_changes_between_members_as_percent_of_their_mean_size": 3.9}, "LDA against r²SCAN+rVV10": {"on_each_member's_sign": {"agree": 3, "disagree": 0}, "on_each_pair's_order": {"agree": 2, "disagree": 0, "too_close_to_tell": 1}, "mean_difference": 4.5, "mean_absolute_difference_as_percent_of_the_mean_size": 7.6, "mean_absolute_difference_in_changes_between_members_as_percent_of_their_mean_size": 3.4}, "HSE06 against r²SCAN+rVV10": {"on_each_member's_sign": {"agree": 3, "disagree": 0}, "on_each_pair's_order": {"agree": 3, "disagree": 0}, "mean_difference": -8.93, "mean_absolute_difference_as_percent_of_the_mean_size": 15.0, "mean_absolute_difference_in_changes_between_members_as_percent_of_their_mean_size": 7.7}}}, {"quantity": "the polarisation that reverses by the layered hexagonal structure, in μC/cm²", "methods_and_checks": ["DFT, from structures that the learned potential PET-MAD proposed. Each semilocal functional has its own relaxations, and any other method is a single point on those of r²SCAN+rVV10. The nearest checks against measurements follow, for r²SCAN+rVV10. The polarisation, against the remanent one of AlScN, AlBN, AlYN, AlGdN, GaScN and ZnMgO films: 7% off on 15 values (mark 10%); the changes are 37% off; 6 of 6 go the right way. This met our marks."], "members": [{"member": "Y", "r²SCAN+rVV10": 116.9, "r²SCAN": 116.7, "PBEsol": 116.5, "LDA": 118.4}, {"member": "La", "r²SCAN+rVV10": 117.4, "r²SCAN": 116.9, "PBEsol": 116.7, "LDA": 118.9}, {"member": "Gd", "r²SCAN+rVV10": 117.4, "r²SCAN": 117.1, "PBEsol": 117.0, "LDA": 119.0}], "agreement": {"margin": 0.3, "all methods": {"on_each_member's_sign": {"agree": 3, "disagree": 0}, "on_each_pair's_order": {"agree": 1, "disagree": 0, "too_close_to_tell": 2}}, "r²SCAN against r²SCAN+rVV10": {"on_each_member's_sign": {"agree": 3, "disagree": 0}, "on_each_pair's_order": {"agree": 1, "disagree": 0, "too_close_to_tell": 2}, "mean_difference": -0.333, "mean_absolute_difference_as_percent_of_the_mean_size": 0.3, "mean_absolute_difference_in_changes_between_members_as_percent_of_their_mean_size": 60.0}, "PBEsol against r²SCAN+rVV10": {"on_each_member's_sign": {"agree": 3, "disagree": 0}, "on_each_pair's_order": {"agree": 1, "disagree": 0, "too_close_to_tell": 2}, "mean_difference": -0.5, "mean_absolute_difference_as_percent_of_the_mean_size": 0.4, "mean_absolute_difference_in_changes_between_members_as_percent_of_their_mean_size": 60.0}, "LDA against r²SCAN+rVV10": {"on_each_member's_sign": {"agree": 3, "disagree": 0}, "on_each_pair's_order": {"agree": 2, "disagree": 0, "too_close_to_tell": 1}, "mean_difference": 1.53, "mean_absolute_difference_as_percent_of_the_mean_size": 1.3, "mean_absolute_difference_in_changes_between_members_as_percent_of_their_mean_size": 20.0}}}]}